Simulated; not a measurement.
{"material": "ZnS with Cd on 8.33% of the cation sites, stress-free", "wanted": "its permittivity, stiffness and piezoelectric constants", "series": ["Wurtzites with 4 Cd on cation sites, in a cell of 48 formula units, stress-free: the host changes", "ZnS with 4 X on cation sites, in a cell of 48 formula units, stress-free: the element X changes", "ZnS with n Cd on cation sites, in a cell of 48 formula units, stress-free: the number n changes"], "method": "Plane-wave PAW DFT in our DFT code, at 0 K, in a neutral periodic cell of 48 formula units, Zn44Cd4S48, with a smooth cutoff centred at 570 eV (510 in HSE06). Structures were searched with the learned potential PET-MAD, and relaxed on the forces of r²SCAN+rVV10. The cations are in one fixed quasi-random arrangement. The cell's a and c are relaxed, and it keeps its hexagonal shape. Values in r²SCAN, PBEsol, LDA and HSE06 are each relaxed again in that functional, on its own lattice. Gaps are between the last filled and the first empty level on four k-points that include Γ, after a search for lower electronic states. Optical permittivities and Born charges are by perturbation theory, on k-points that our DFT code refines. The ions' harmonic response, the stiffness and the Berry phases are by finite differences on a shifted 2×2×2 k-mesh, and in HSE06 on those four points.", "definitions": "Permittivities are relative and at fixed strain, stiffnesses are at fixed field, and piezoelectric constants are the proper ones. All are those of one domain, with no part from moving walls, hopping defects or a change of phase. Axis 3 is c, from a cation to the anion that it bonds along c, and the tensors are averaged about it. d33f = e33/C33 and e31f = e31 − e33·C13/C33 are a clamped film's, kt² = e33²/(e33² + ε₀·ε33·C33), and the sound speed is the longitudinal one at open circuit. The effective polar frequency is that at which one vibration with all the Born charges' strength would give the ions' part of the permittivity. The shifts are means along axis 3, for a field or a strain along it, and linearity is tested only there. Coordinations are Hoppe's effective ones.", "known_errors": ["Mean errors of r²SCAN+rVV10 against measurements at room temperature, with marks that were set beforehand: undoped wurtzites' stiffness, 5% on 15 values (mark 10%); undoped wurtzites' piezoelectric constants, 17% on 6 values (mark 20%); undoped wurtzites' static permittivity, 8% on 5 values (mark 15%); d33 in wurtzite alloys other than AlScN, 57% on 4 values (mark 30%), which misses; their gain in d33, 37% on 6 changes with doping (mark 50%); wurtzites' optical permittivity, 12% on 11 values (mark 10%) and 37% on 5 changes with doping (mark 50%), which misses.", "Most alloys' measured values are films' or resonators', and laboratories differ by up to about half, so that error may not all be the method's. Strained films, GaN's piezoelectric constants and hosts other than AlN, GaN and ZnO weren't checked against measurements.", "Against denser k-meshes, in three alloys, the semilocal permittivities, stiffnesses and e33 moved by 0.2% at most, and the shears' e by under 2%.", "In 8 polar cells VASP, along our DFT code's patterns of shifts, differed on average by 12.6% in the ions' part of ε33, 1.2% in e33 and 0.3% in C33.", "In 12 nitride alloys, the standard deviation between two or three quasi-random arrangements was 0 to 8% in e33, 1 to 12% in d33f and 0 to 5% in ε33."], "phases": {"wurtzite": {"static_permittivity_33": {"r²SCAN+rVV10": 8.73, "r²SCAN": 8.86, "PBEsol": 9.32, "LDA": 9.1, "HSE06": 8.7}, "static_permittivity_11": {"r²SCAN+rVV10": 8.24, "r²SCAN": 8.34, "PBEsol": 8.77, "LDA": 8.59, "HSE06": 8.17}, "optical_permittivity_33": {"r²SCAN+rVV10": 5.52, "r²SCAN": 5.46, "PBEsol": 6.14, "LDA": 6.24, "HSE06": 5.17}, "optical_permittivity_11": {"r²SCAN+rVV10": 5.41, "r²SCAN": 5.36, "PBEsol": 6.01, "LDA": 6.11, "HSE06": 5.08}, "e33_C_per_m2": {"r²SCAN+rVV10": 0.24, "r²SCAN": 0.19, "PBEsol": 0.2, "LDA": 0.22, "HSE06": 0.18}, "e31_C_per_m2": {"r²SCAN+rVV10": -0.18, "r²SCAN": -0.16, "PBEsol": -0.16, "LDA": -0.18, "HSE06": -0.14}, "e15_C_per_m2": {"r²SCAN+rVV10": -0.14, "r²SCAN": -0.12, "PBEsol": -0.11, "LDA": -0.12, "HSE06": -0.1}, "d33_pm_per_V": {"r²SCAN+rVV10": 2.8, "r²SCAN": 2.3, "PBEsol": 2.4, "LDA": 2.4, "HSE06": 2.2}, "d31_pm_per_V": {"r²SCAN+rVV10": -1.7, "r²SCAN": -1.4, "PBEsol": -1.5, "LDA": -1.5, "HSE06": -1.3}, "d15_pm_per_V": {"r²SCAN+rVV10": -5.2, "r²SCAN": -4.2, "PBEsol": -4.0, "LDA": -4.1, "HSE06": -3.7}, "d33f_pm_per_V": {"r²SCAN+rVV10": 1.65, "r²SCAN": 1.35, "PBEsol": 1.38, "LDA": 1.41, "HSE06": 1.32}, "e31f_C_per_m2": {"r²SCAN+rVV10": -0.26, "r²SCAN": -0.22, "PBEsol": -0.23, "LDA": -0.25, "HSE06": -0.2}, "thickness_coupling_kt2_percent": {"r²SCAN+rVV10": 0.5, "r²SCAN": 0.3, "PBEsol": 0.3, "LDA": 0.4, "HSE06": 0.3}, "C33_GPa": {"r²SCAN+rVV10": 148, "r²SCAN": 144, "PBEsol": 143, "LDA": 157, "HSE06": 137}, "C11_GPa": {"r²SCAN+rVV10": 124, "r²SCAN": 122, "PBEsol": 121, "LDA": 132, "HSE06": 118}, "C12_GPa": {"r²SCAN+rVV10": 61, "r²SCAN": 58, "PBEsol": 59, "LDA": 65, "HSE06": 55}, "C13_GPa": {"r²SCAN+rVV10": 48, "r²SCAN": 45, "PBEsol": 46, "LDA": 51, "HSE06": 43}, "C44_GPa": {"r²SCAN+rVV10": 27, "r²SCAN": 28, "PBEsol": 27, "LDA": 29, "HSE06": 28}, "sound_speed_along_c_km_per_s": {"r²SCAN+rVV10": 5.91, "r²SCAN": 5.87, "PBEsol": 5.79, "LDA": 5.96, "HSE06": 5.77}, "gap_eV": {"r²SCAN+rVV10": 2.62, "r²SCAN": 2.63, "PBEsol": 2.02, "LDA": 2.04, "HSE06": 3.21}, "lattice_constants_A": {"r²SCAN+rVV10": [3.819, 6.267], "r²SCAN": [3.836, 6.29], "PBEsol": [3.81, 6.249], "LDA": [3.766, 6.184], "HSE06": [3.862, 6.318]}, "what_explains_them_in_r²SCAN+rVV10": {"c_over_a": 1.641, "mean_u": 0.3742, "least_and_most_buckling_of_a_column_A": [0.71, 0.82], "volume_per_cation_site_A3": 39.58, "density_g_per_cm3": 4.252, "by_element": {"Zn": {"coordination": 4.0, "bond_A": 2.33, "bader_charge_e": 0.97, "born_charge_11_33_e": [1.93, 2.03], "shift_against_S_pm_per_MV_per_cm": 0.33, "shift_against_S_pm_per_percent_of_strain": 1.06}, "Cd": {"coordination": 4.0, "bond_A": 2.498, "bader_charge_e": 0.93, "born_charge_11_33_e": [2.03, 2.13], "shift_against_S_pm_per_MV_per_cm": 0.45, "shift_against_S_pm_per_percent_of_strain": 2.3}, "S": {"coordination": 4.0, "bond_A": 2.339, "bader_charge_e": -0.97, "born_charge_11_33_e": [-1.94, -2.04]}}, "effective_polar_frequency_11_33_per_cm": [276, 272], "ions'_part_of_the_permittivity_33": {"linear": 3.21, "between fields of ±1 MV/cm": 3.22}, "with_the_ions_clamped": {"e33_C_per_m2": -0.72, "C33_GPa": 182}, "ions'_part_of_e33_C_per_m2": {"linear": 0.96, "between strains of ±0.5%": 0.96}}}}, "changes": {"from": "ZnS, stress-free", "the wurtzite phase's static permittivity along c": {"r²SCAN+rVV10": 0.1, "r²SCAN": 0.1, "PBEsol": 0.12, "LDA": 0.11, "HSE06": 0.09, "methods_agree_on_the_sign": "yes"}, "the wurtzite phase's e33, in C/m²": {"r²SCAN+rVV10": 0.03, "r²SCAN": 0.03, "PBEsol": 0.03, "LDA": 0.03, "HSE06": 0.02, "methods_agree_on_the_sign": "yes"}, "the wurtzite phase's d33 with its plane clamped, in pm/V": {"r²SCAN+rVV10": 0.3, "r²SCAN": 0.29, "PBEsol": 0.25, "LDA": 0.24, "HSE06": 0.24, "methods_agree_on_the_sign": "yes"}, "the wurtzite phase's thickness coupling kt², in %": {"r²SCAN+rVV10": 0.1, "r²SCAN": 0.1, "PBEsol": 0.1, "LDA": 0.1, "HSE06": 0.1, "methods_agree_on_the_sign": "too close to tell"}, "the wurtzite phase's C33, in GPa": {"r²SCAN+rVV10": -7, "r²SCAN": -8, "PBEsol": -7, "LDA": -7, "HSE06": -6, "methods_agree_on_the_sign": "yes"}}, "r²SCAN+rVV10_structure_of_the_wurtzite_phase": {"cell_A": [[11.458, 0.0, 0.0], [0.0, 13.231, 0.0], [0.0, 0.0, 12.533]], "fractional_positions": {"Zn": "0.9992 0.0011 0.9996; 0.1655 0.2499 0.9994; 0.0012 0.1671 0.2505; 0.1637 0.4166 0.2467; 0.9965 0.0001 0.5002; 0.1629 0.2505 0.5011; 0.9999 0.1674 0.7493; 0.1626 0.4162 0.7535; 0.9987 0.5001 0.9997; 0.1651 0.7497 0.9998; 0.0013 0.6664 0.2506; 0.1641 0.9158 0.2464; 0.9963 0.4996 0.5007; 0.1624 0.7505 0.5000; 0.0006 0.6658 0.7495; 0.1628 0.9160 0.7533; 0.3326 0.0002 0.0006; 0.5006 0.2476 0.0026; 0.3308 0.1680 0.2474; 0.5009 0.4126 0.2478; 0.5039 0.2473 0.4969; 0.3311 0.1650 0.7527; 0.3311 0.5012 0.0044; 0.4992 0.7510 0.9964; 0.3310 0.6695 0.2481; 0.5001 0.9192 0.2469; 0.5019 0.7520 0.5041; 0.3302 0.6713 0.7529; 0.5017 0.9168 0.7528; 0.6679 0.0007 0.9996; 0.8336 0.2494 0.9997; 0.6684 0.1653 0.2498; 0.8360 0.4130 0.2497; 0.6711 0.9993 0.5002; 0.8338 0.2491 0.5000; 0.6686 0.1631 0.7497; 0.8363 0.4155 0.7504; 0.6690 0.4993 0.9996; 0.8354 0.7512 0.9967; 0.8358 0.9196 0.2496; 0.6728 0.4988 0.5009; 0.8356 0.7508 0.5029; 0.6690 0.6695 0.7509; 0.8353 0.9179 0.7500", "Cd": "0.3329 0.0002 0.4993; 0.5009 0.4139 0.7516; 0.3325 0.5011 0.4953; 0.6672 0.6679 0.2503", "S": "0.0006 0.0027 0.1855; 0.1652 0.2507 0.1850; 0.9992 0.1653 0.4371; 0.1536 0.4123 0.4317; 0.0003 0.0014 0.6867; 0.1670 0.2506 0.6878; 0.9998 0.1669 0.9357; 0.1659 0.4168 0.9397; 0.9982 0.5009 0.1858; 0.1649 0.7496 0.1854; 0.9984 0.6648 0.4372; 0.1542 0.9129 0.4318; 0.9998 0.4998 0.6868; 0.1645 0.7519 0.6866; 0.0003 0.6658 0.9355; 0.1653 0.9165 0.9394; 0.3313 0.0011 0.1880; 0.5005 0.2460 0.1880; 0.3317 0.1784 0.4324; 0.5129 0.4122 0.4341; 0.3316 0.9975 0.6989; 0.4998 0.2368 0.6823; 0.3329 0.1672 0.9388; 0.4988 0.4161 0.9508; 0.3333 0.5005 0.1918; 0.4902 0.7559 0.1809; 0.3336 0.6807 0.4333; 0.5121 0.9133 0.4323; 0.3221 0.5062 0.6943; 0.4994 0.7504 0.6904; 0.3320 0.6670 0.9387; 0.5007 0.9183 0.9385; 0.6683 0.9999 0.1857; 0.8347 0.2477 0.1862; 0.6698 0.1641 0.4360; 0.8345 0.4142 0.4358; 0.6679 0.9975 0.6866; 0.8329 0.2495 0.6867; 0.6669 0.1668 0.9363; 0.8340 0.4155 0.9363; 0.6689 0.4896 0.1843; 0.8447 0.7565 0.1821; 0.6680 0.6664 0.4494; 0.8340 0.9151 0.4361; 0.6777 0.5049 0.6859; 0.8359 0.7519 0.6891; 0.6673 0.6667 0.9381; 0.8337 0.9179 0.9359"}}, "run_times": ["one phase's search with PET-MAD, and its r²SCAN+rVV10 relaxations in our DFT code, 2 runs (96 atoms): 219 to 249 s each on 8 vCPUs (Intel Xeon).", "r²SCAN+rVV10 relaxations and responses to fields and strains, for 1 phase, in our DFT code (96 atoms): 6,107 s on 16 vCPUs (AMD EPYC).", "the phases relaxed again in r²SCAN, in our DFT code, with steps from PET-MAD (96 atoms): 43 s on 8 vCPUs (AMD EPYC).", "r²SCAN relaxations and responses to fields and strains, for 1 phase, in our DFT code (96 atoms): 2,892 s on 16 vCPUs (AMD EPYC).", "the phases relaxed again in PBEsol, in our DFT code, with steps from PET-MAD (96 atoms): 119 s on 8 vCPUs (Intel Xeon).", "PBEsol relaxations and responses to fields and strains, for 1 phase, in our DFT code (96 atoms): 2,844 s on 16 vCPUs (AMD EPYC).", "the phases relaxed again in LDA, in our DFT code, with steps from PET-MAD (96 atoms): 78 s on 8 vCPUs (Intel Xeon).", "LDA relaxations and responses to fields and strains, for 1 phase, in our DFT code (96 atoms): 2,293 s on 16 vCPUs (AMD EPYC).", "HSE06 relaxations and responses to fields and strains, for 1 phase, in our DFT code (96 atoms): 315 s on one H100."]}